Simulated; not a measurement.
{"formula": "TbN", "space_group": "Fm-3m", "property": "relaxed structure and ground state", "method": {"name": "LDA", "program": "our DFT code", "in_general": "The crystal is relaxed with density functional theory in our DFT code, a plane-wave PAW code, using LDA, the local density approximation, with spin. DFT starts from a learned potential's guess (PET-MAD or PET-OMat) where that lies near the starting structure, and from the starting structure too where the guess goes far. A few collinear magnetic orders are tried wherever a moment survives, and the relaxation keeps the starting symmetry unless such an order lowers it. All this is at 0 K, for perfectly ordered crystals, without zero-point energy, spin–orbit coupling, a Hubbard U or long-range dispersion forces.", "caveats": ["Holding 4f in the core can leave false steps in formation energy against La and Lu, which keep it in the valence. We haven't measured them in LDA. A frozen 4f shell overstates the lanthanides' contraction. In our r²SCAN tests against measured cells, insulators' volumes were typically 2% too large with Pr or Nd and 1 to 2% too small with Dy to Tm, against 0.5% too large with Y, La or Lu.", "Its PAW files were made for PBE, and in tests two programs' LDA formation energies typically differed by 0.01 eV per atom, and by 0.02 in oxides.", "Our PAW files hold the 4f electrons of Tb in the core, as those of a trivalent ion, so its 4f moments and levels are left out unless a method treats that shell by name."]}, "notes": ["Tb is calculated as trivalent, with its 4f electrons held in the core, so their moment and levels are left out. Its PAW file is pslibrary's, regenerated by Quantum ESPRESSO 7.5's atomic code with an added f projector that was set by agreement with VASP.", "Holding 4f in the core can leave false steps in formation energy against La and Lu, which keep it in the valence. We haven't measured them in LDA. A frozen 4f shell overstates the lanthanides' contraction. In our r²SCAN tests against measured cells, insulators' volumes were typically 2% too large with Pr or Nd and 1 to 2% too small with Dy to Tm, against 0.5% too large with Y, La or Lu."], "structure": {"cell": {"a": 4.85}, "sites": [["Tb", "4a", 0, 0, 0], ["N", "4b", 0.5, 0.5, 0.5]], "relaxed_in": "LDA", "starting_structure": "a measured one from the Crystallography Open Database", "before_relaxation": {"space_group": "Fm-3m", "cell": {"a": 4.933}, "sites": [["Tb", "4a", 0, 0, 0], ["N", "4b", 0.5, 0.5, 0.5]]}}, "values": {"volume_Å3_per_atom": 14.26, "density_g_per_cm3": 10.07, "formation_energy_eV_per_atom": -1.982, "band_gap_eV": 0.0, "magnetic_order_without_4f_moments": "none"}, "measured": ["Measured at an unlisted temperature: a = 4.933 Å (Wyckoff, Crystal Structures, volume 1, 1963; COD 9008735). The relaxed volume is 5.0% smaller."], "notes_on_the_results": {"notes": ["Relaxed TbN: space group Fm-3m, 2 atoms in the primitive cell, 14.26 Å³ per atom, 10.07 g/cm³", "Neighbours: Tb has 6 N at 2.43 Å and 12 Tb at 3.43 Å [TbN₆ octahedron]. N has 6 Tb at 2.43 Å.", "Formation energy: −1.982 eV per atom, from hcp Tb (space group P6_3/mmc) and N₂ molecules.", "Magnetism: no moments. No lower state came from starting with parallel spins. Tb's 4f moment is left out, since its 4f electrons are held in the core.", "Band gap (LDA): none, as the valence and conduction bands overlap, by at least 0.23 eV. The density of states at the Fermi level, averaged over about 0.1 eV, is 0.03 per eV per atom."]}, "run_times": {"this_calculation": ["Our DFT code, LDA single point, 4 runs (2 atoms): from 2 s (7×7×7 k-mesh, spin-polarised) to 4 s (12×12×12 k-mesh, spin-polarised, light settings) on 4 vCPUs (Intel Xeon), summing to 11 s.", "Our DFT code, LDA relaxation, 2 runs (2 atoms): 10 s (15×15×15 k-mesh, 5 steps) and 14 s (19×19×19 k-mesh, 4 steps) on 4 vCPUs (Intel Xeon).", "Our DFT code, LDA single point with band energies, 3 runs (2 atoms, 12×12×12 k-mesh): from 3 s (bands at 232 k-points) to 5 s (bands at 756 k-points) on 4 vCPUs, summing to 11 s.", "Together these used 3.1 vCPU-minutes."]}}